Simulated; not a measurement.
{"formula": "AlTiTaO6", "space_group": "P-31c", "property": "Bader charges", "method": {"name": "r²SCAN, with Bader's analysis of the density", "program": "our DFT code", "known_error": "In our tests on over 100 crystals, our DFT code's and VASP's mean charges of an element differed by 0.01 e in the median, and by about 0.3 e at most, in perchlorates, where our DFT code's match a calculation with all the electrons."}, "notes": ["A Bader charge is not an oxidation state: in a salt it's usually smaller, and in an alloy it also counts how the atoms share the space.", "Our own script averages the atoms' charges, and gives any maximum of the density on a bond between two like atoms of a non-metal or metalloid to those atoms.", "The values leave out spin–orbit coupling.", "The remaining notes are on the crystal's structure and ground state.", "The gap in r²SCAN is typically 20 to 30% too narrow, by our tests."], "values": {"mean_charges_e": {"Al": 2.59, "Ti": 2.36, "Ta": 3.1, "O": -1.34}, "mean_basin_volumes_Å3": {"Al": 3.1, "Ti": 6.7, "Ta": 9.0, "O": 11.9}}, "structure": {"cell": {"a": 4.872, "c": 8.792}, "sites": [["Al", "2c", "1/3", "2/3", 0.25], ["Ti", "2d", "2/3", "1/3", 0.25], ["Ta", "2b", 0, 0, 0], ["O", "12i", 0.008, 0.3393, 0.1312]], "relaxed_in": "r²SCAN", "starting_structure": "a calculated one from the Alexandria database"}, "ground_state": {"method": "r²SCAN", "program": "our DFT code", "energy_above_hull_meV_per_atom": 52, "magnetic_order": "none"}, "notes_on_the_results": {"notes": ["The remaining notes are on the crystal's structure and ground state.", "Another structure of this formula, one from the Materials Project in space group P4_2nm, lies 27 meV per atom below the crystal."]}, "run_times": {"this_property": ["Our DFT code, r²SCAN single point with Bader charges (18 atoms, 320 k-points): 11 s on 4 vCPUs (AMD EPYC)."]}}